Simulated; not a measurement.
{"formula": "FeNi", "space_group": "P4/mmm", "property": "band gap", "method": {"name": "HSE06, without phonons or spin–orbit coupling", "program": "dft", "known_error": "In our tests HSE06 closed several narrow gaps, of up to 0.3 eV, and an optical one of 0.75 eV. A zero can also be false where the real crystal has a lower symmetry."}, "notes": ["The remaining notes are on the crystal's structure and ground state.", "r²SCAN can give a metal moments that are too large, or that the real one lacks, and can choose the wrong order."], "values": {"band_gap_eV": 0.0}, "structure": {"cell": {"a": 2.513, "c": 3.533}, "sites": [["Fe", "1a", 0, 0, 0], ["Ni", "1d", 0.5, 0.5, 0.5]], "relaxed_in": "r²SCAN", "starting_structure": "a calculated one from the Materials Project"}, "ground_state": {"method": "r²SCAN", "program": "dft", "energy_above_hull_meV_per_atom": 0, "band_gap_eV": 0.0, "magnetic_order": "ferromagnetic"}, "notes_on_the_results": {"notes": ["Neither spin has a gap at the Fermi level in HSE06.", "The remaining notes are on the crystal's structure and ground state.", "The crystal's relaxation began in space group Cmmm with 2 atoms in the primitive cell, and ended within 0.03 Å of the higher symmetry of space group P4/mmm."]}, "run_times": {"this_property": ["HSE06 single point with band energies (2 atoms, 864 k-points, bands at 6 k-points, spin-polarised): 23 s on 16 vCPUs (Intel Xeon).", "HSE06 single point (2 atoms, 864 k-points, spin-polarised): 22 s on 16 vCPUs (Intel Xeon).", "Together these used 12 vCPU-minutes."]}}